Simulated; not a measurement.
{"formula": "V6Al2Sn", "space_group": "C2/m", "property": "magnetocrystalline anisotropy and orbital moments", "method": {"name": "r²SCAN with spin–orbit coupling, in the projected form, by second variation, summed by tetrahedra, without the spins' canting", "program": "dft", "known_error": "On 20 ferromagnetic metals in our tests, given their measured structures and orders, it had the measured easy direction for 16 and the anisotropy constant within a factor of two for 10, but another order can reverse its sign. r²SCAN has no unique form for spins that can tilt. On 60 random magnets with small cells, in the DFT code but with smearing, older PAW data and coarser k-meshes, the spin–orbit part in its multicollinear form, which we trust less, differed from the projected form's by a median of 21%, and had the other sign for 6."}, "notes": ["In the calculated order, spins are opposed in all of the V1–V3 pairs at 2.59 Å and in all of the V1–V2 pairs at 2.61 Å. An element's sites are numbered as they come in the structure. The real crystal's pattern can be another.", "The anisotropy is for 0 K, and includes the dipolar energy. We haven't tested the orbital moments against measurements.", "The remaining notes are on the crystal's structure and ground state.", "r²SCAN can give a metal moments that are too large, or that the real one lacks, and can choose the wrong order."], "structure": {"cell": {"a": 12.716, "b": 3.294, "c": 6.821, "beta": 110.14}, "sites": [["V", "4i", 0.1172, 0, 0.6901], ["V", "4i", 0.229, 0, 0.3357], ["V", "4i", 0.3296, 0, 0.9979], ["Al", "4i", 0.4367, 0, 0.6331], ["Sn", "2a", 0, 0, 0]], "relaxed_in": "r²SCAN", "starting_structure": "a calculated one from the Alexandria database"}, "values": {"anisotropy_constant_MJ_per_m3": 0.17, "anisotropy_energy_meV_per_magnetic_atom": 0.024, "easy_axis": "[0.88 0 1]", "hard_axis": "b", "direction_is_clear_of_the_k_point_error": false, "orbital_moments_μB": {"spins along [0.88 0 1]": {"V1": -0.017, "V2": -0.018, "V3": -0.018}, "spins along [−0.18 0 1]": {"V1": -0.017, "V2": -0.018, "V3": -0.017}}}, "ground_state": {"method": "r²SCAN", "program": "dft", "energy_above_hull_meV_per_atom": 116, "magnetic_order": "antiferromagnetic"}, "notes_on_the_results": {"notes": ["Spin–orbit coupling is added to the collinear state by second variation. In r²SCAN the spin moments within atomic spheres are V1 ±1.19, V2 ±1.14, V3 ±0.99 μB.", "The easiest direction comes out as [0.88 0 1]. Spins along [−0.18 0 1] cost 0.0235 meV per magnetic atom more, and along b, the hardest, 0.0493. The barrier between the first two is K = 0.169 MJ/m³, to within about 0.104 from the k-points and how they are summed. K is too near its error, so which direction is easier isn't settled.", "In meV per magnetic atom, the energy along [−0.18 0 1] less that along [0.88 0 1] is made of +0.0209 from spin–orbit coupling in second variation with smearing, +0.0019 from removing the smearing and +0.0008 from the dipolar fields between the atoms (without a sample's shape). Half the change in each element's spin–orbit energy is V +0.0139, Al +0.0004, Sn +0.0066. That splits what two elements cause together equally between them, and would add up to the first part if second order were exact.", "Orbital moments are means over a site's atoms, projected on orthogonalised (Löwdin) atomic orbitals, in second variation, and positive where parallel to the atom's spin.", "The dipolar part is summed over the spin density of the run without spin–orbit coupling. It leaves out each atom's field on itself, taking an atom to be all the points that lie nearest to it. With touching spheres as the atoms, it would be +0.0012 meV per magnetic atom, in place of +0.0008.", "In its projected form, r²SCAN sees the spin density only along the direction that is being tested, so a tilt of the spins away from that direction has no exchange field. Symmetry lets the spins cant when they lie along some of these directions. The projected form leaves out the energy of that canting, which can exceed the whole anisotropy, and reverse its sign.", "The finest k-mesh has 2,304 points. The directions' energies are summed on it by tetrahedra, which have no smearing but converge more slowly with the k-mesh. The density, the spin and orbital moments and the elements' shares have a Gaussian smearing of 0.1 eV. The PAW data and the cutoff, of 429 eV, are the defaults of the DFT code."]}, "run_times": {"this_property": ["r²SCAN single point (9 atoms, 288 k-points, spin-polarised): 58 s on 4 vCPUs (Intel Xeon).", "NumPy and SciPy, dipolar sum over the spin density: 6 s on 4 vCPUs (Intel Xeon).", "r²SCAN single point with force-theorem magnetic anisotropy, continued from the converged state (9 atoms, 288 k-points, 2,304-point k-mesh for the non-self-consistent bands, spin-polarised): 8.4 min on 4 vCPUs (Intel Xeon).", "Together these used 38 vCPU-minutes."]}}